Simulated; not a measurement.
{"formula": "VCuAu", "space_group": "P4/nmm", "property": "plasma frequency and Fermi velocity", "method": {"name": "r²SCAN", "program": "The DFT code and BoltzTraP2 26.3.1", "known_error": "In our tests on 28 metals, its plasma frequencies missed the measured ones by 13% in the median and were mostly too high, most of all in the magnets Fe and FeSn, at 1.7 and 2.6 times the measured."}, "notes": ["BoltzTraP2 interpolated the bands from 3678 irreducible k-points. The sums over the Fermi surface are at 300 K, without spin–orbit coupling. The plasma frequency is Drude's, unscreened. All electrons are taken to have one mean free path λ, which isn't calculated. Correlations that make electrons heavier are left out.", "These are the figures of the magnetic order that is given, and can change much with that order."], "caution": "The crystal's structure or ground state is in some doubt; see the notes after the results.", "structure": {"origin_choice": 2, "cell": {"a": 2.708, "c": 11.702}, "sites": [["V", "2c", 0.25, 0.25, 0.0857], ["Cu", "2c", 0.25, 0.25, 0.4317], ["Au", "2c", 0.25, 0.25, 0.7366]], "relaxed_in": "r²SCAN", "starting_structure": "a calculated one from the Alexandria database"}, "values": {"plasma_frequency_eV": 3.99, "rms_fermi_velocity_1e5_m_per_s": 4.04, "resistivity_times_mean_free_path_1e-16_ohm_m2": 14.1, "lowest_plasma_frequency_eV": 3.69, "highest_plasma_frequency_eV": 4.14, "resistivity_times_mean_free_path_along_best_axis_1e-16_ohm_m2": 12.7, "resistivity_times_mean_free_path_along_worst_axis_1e-16_ohm_m2": 18.3}, "ground_state": {"method": "r²SCAN", "program": "dft", "energy_above_hull_meV_per_atom": 80, "magnetic_order": "antiferromagnetic"}, "notes_on_the_results": {"notes": ["The plasma frequency is 4.14 eV in the ab plane and 3.69 along c, with a root mean square of 3.99. On their own k-mesh, these sums have 0.53 states per eV and atom at the Fermi level.", "The resistivity times λ is 12.7 × 10⁻¹⁶ Ω m² in the ab plane and 18.3 along c, with a harmonic mean of 14.1.", "The remaining notes are on the crystal's structure and ground state.", "Only some starts reach its moments, and DFT often gives such a metal moments that the real one lacks, so this one's may not be real.", "In its magnetic order, a distortion strains the crystal by up to 0.5%, which is averaged out in the structure that is given."]}, "run_times": {"this_property": ["r²SCAN single point with band energies, 20 runs (12 atoms, 486 k-points, spin-polarised): from 24 s (bands at 351 k-points) to 62 s (bands at 460 k-points) on 16 vCPUs, summing to 13 min.", "BoltzTraP2, band interpolation and Boltzmann transport, 4 runs (12 atoms): from 7 s (16 bands, 90 irreducible k-points) to 29 s (18 bands, 1,404 irreducible k-points) on 4 vCPUs (AMD EPYC), summing to 60 s.", "BoltzTraP2, band interpolation and Boltzmann transport (12 atoms, 18 bands, 3,678 irreducible k-points): 50 s on 32 vCPUs (Intel Xeon).", "Together these used 4.0 vCPU-hours."]}}